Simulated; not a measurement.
{"formula": "Ti2Ni4GaAl", "space_group": "P-3m1", "property": "electric field gradients and quadrupole couplings", "method": {"name": "r²SCAN", "program": "our DFT code", "known_error": "In our tests on 74 crystals, 83 quadrupole couplings of various elements lay typically 10% from the measured ones, and within 25% four times in five, though small ones can be far off."}, "notes": ["The gradients are for atoms at rest. Vzz is the tensor's principal value of largest size. A coupling is the size of eQVzz/h, for the isotope's tabulated quadrupole moment Q (Stone, IAEA, INDC(NDS)-0833, 2021). A site's number counts its element's sites in the structure's order."], "caution": "Some of these results are doubtful; see the notes after them.", "values": {"sites": {"Ti": {"Vzz_1e21_V_per_m2": -4.39, "asymmetry": 0.0, "isotope": "49Ti", "quadrupole_coupling_size_MHz": 26.2, "highest_NQR_line_MHz": 5.62}, "Ni1": {"Vzz_1e21_V_per_m2": -2.74, "asymmetry": 0.0, "isotope": "61Ni", "quadrupole_coupling_size_MHz": 10.7, "highest_NQR_line_MHz": 5.36}, "Ni2": {"Vzz_1e21_V_per_m2": -3.21, "asymmetry": 0.0, "isotope": "61Ni", "quadrupole_coupling_size_MHz": 12.6, "highest_NQR_line_MHz": 6.29}, "Ga": {"Vzz_1e21_V_per_m2": 12.1, "asymmetry": 0.0, "isotope": "69Ga", "quadrupole_coupling_size_MHz": 50.1, "highest_NQR_line_MHz": 25.0}, "Al": {"Vzz_1e21_V_per_m2": 4.37, "asymmetry": 0.0, "Vzz_axis": "along c", "isotope": "27Al", "quadrupole_coupling_size_MHz": 15.5, "highest_NQR_line_MHz": 4.64}}}, "structure": {"cell": {"a": 3.982, "c": 7.591}, "sites": [["Ti", "2d", "1/3", "2/3", 0.2498], ["Ni", "2d", "1/3", "2/3", 0.5858], ["Ni", "2d", "1/3", "2/3", 0.9125], ["Ga", "1a", 0, 0, 0], ["Al", "1b", 0, 0, 0.5]], "relaxed_in": "r²SCAN", "starting_structure": "a calculated one from the Open Quantum Materials Database"}, "ground_state": {"method": "r²SCAN", "program": "our DFT code", "energy_above_hull_meV_per_atom": 53, "magnetic_order": "none"}, "notes_on_the_results": {"notes": ["By Löwdin's projections, Al's p orbital along the axis of Vzz holds 0.78 electrons, and the two across it 0.97 each on average. These counts move charge from anions to cations, so they compare only between sites with like neighbours, and to about 0.03 electron. In our tests an imbalance of under 0.2 electron followed the gradient poorly.", "The gradient at Ni1 and Ni2 is less sure than the known error says. In our repeats of gradients over 0.3 × 10²¹ V/m² that passed our other checks, our DFT code's and VASP's sizes differed by over a quarter at 17 of 48 sites of Ni and 12 of 44 of Ir, against 4% of all others.", "At Ti, Ni1, Ni2 and Ga, a coarser mesh of k-points may change the gradient by up to a quarter, or by 0.04 × 10²¹ V/m² where it is small."]}, "run_times": {"this_property": ["Our DFT code, r²SCAN single point with electric field gradients, 2 runs (8 atoms): 14 s (2,187 k-points) and 29 s (4,356 k-points) on 16 vCPUs (Intel Xeon).", "Our DFT code, r²SCAN single point (8 atoms, 1,029 k-points): 41 s on 4 vCPUs (Intel Xeon).", "Together these used 14 vCPU-minutes."]}}